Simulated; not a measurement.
{"formula": "Sc2InAl", "space_group": "Cmmm", "property": "relaxed structure and formation energy", "method": {"name": "r²SCAN", "program": "dft", "known_error": "On alloys and other crystals with few anions or none in our tests, it missed measured formation enthalpies by 0.05 eV per atom and volumes by 1.5% on average. Its competing phases and elements may have used any of our builds. Put on one zero, their energies agreed within 0.13 meV per atom in nine of ten, but about one magnetic run in fifty ended in another state."}, "notes": ["A learned potential took the relaxation's first steps, and DFT finished it. No distortion of lower symmetry was looked for, except any that an order of spins or orbitals brings, so the crystal may be unstable against one.", "The hull is built from a list of measured and predicted phases of these elements, in the same method. Most of those were relaxed by a learned potential and then loosely by DFT, which in a few left the potential's cell as it was.", "In our tests the cohesive energies of 22 transition metals missed by 0.4 eV per atom on average, and a compound carries its elements' errors in proportion.", "The states at the Fermi level are averaged over about 0.1 eV.", "The formation energy is relative to hcp Sc (ferromagnetic in r²SCAN, unlike the real metal; the moments lower that metal by about 40 meV per Sc atom), tetragonal In and fcc Al.", "r²SCAN can give a metal moments that are too large, or that the real one lacks, and can choose the wrong order."], "caution": "Some of these results are doubtful; see the notes after them.", "structure": {"cell": {"a": 6.21, "b": 8.56, "c": 3.136}, "sites": [["Sc", "4e", 0.25, 0.25, 0], ["In", "2c", 0.5, 0, 0.5], ["Al", "2d", 0, 0, 0.5]], "relaxed_in": "r²SCAN", "before_relaxation": {"source": "a calculated one from the Alexandria database", "space_group": "Cmmm", "cell": {"a": 6.239, "b": 8.58, "c": 3.136}, "sites": [["Sc", "4e", 0.25, 0.25, 0], ["In", "2c", 0.5, 0, 0.5], ["Al", "2d", 0, 0, 0.5]]}}, "values": {"formation_energy_eV_per_atom": -0.495, "energy_above_hull_meV_per_atom": 22, "cohesive_energy_eV_per_atom": 4.01, "band_gap_eV": 0.0, "states_at_fermi_level_per_eV_per_atom": 0.54, "unenhanced_sommerfeld_coefficient_mJ_per_K2_per_mol_of_atoms": 1.27, "density_g_per_cm3": 4.62, "volume_Å3_per_atom": 20.84, "magnetic_order": "antiferromagnetic", "kind_of_order_is_decided_in_this_method": false, "net_moment_μB_per_formula_unit": 0.0, "dimensions_of_bonding": 3, "is_polar": false, "nearest_neighbours_Å": {"Sc–Al": 3.07, "Sc–In": 3.07}, "neighbours": {"Sc": "4 Al at 3.07 Å, 4 In at 3.07 Å and 4 Sc (2 at 3.10 and 2 at 3.14 Å) [cuboctahedron]", "In": "8 Sc at 3.07 Å, 2 Al at 3.10 Å and 2 In at 3.14 Å [cuboctahedron]", "Al": "8 Sc at 3.07 Å, 2 In at 3.10 Å and 2 Al at 3.14 Å [cuboctahedron]"}, "lowest_mixture_of_other_formulas": [{"formula": "ScAl2", "space_group": "Fd-3m", "share_of_atoms": 0.375, "formation_energy_eV_per_atom": -0.53, "structure_is_from": "the Materials Project"}, {"formula": "Sc2In", "space_group": "P6_3/mmc", "share_of_atoms": 0.375, "formation_energy_eV_per_atom": -0.477, "structure_is_from": "the Materials Project"}, {"formula": "ScIn", "space_group": "P4/mmm", "share_of_atoms": 0.25, "formation_energy_eV_per_atom": -0.556, "structure_is_from": "the Materials Project"}], "energy_above_that_mixture_meV_per_atom": 22}, "notes_on_the_results": {"notes": ["Another structure of this formula, one from Alexandria in space group P4/mmm, lies 13 meV per atom below the crystal. That structure has a formation energy of −0.508 eV per atom and 20.8 Å³ per atom, and is listed with 4 atoms in its primitive cell. On its own mesh of k-points, that structure's gap is zero in r²SCAN.", "The magnetic order is undecided, since the lowest states are too close to rank with confidence."]}, "run_times": {"relaxation_and_ground_state": ["The learned potential PET-MAD, first guess at the structure, which DFT may not use (4 atoms): 15 s on 4 vCPUs (AMD EPYC).", "r²SCAN single point, 12 runs: from 7 s (4 atoms, 540 k-points, light settings) to 25 s (4 atoms, 540 k-points, spin-polarised, light settings) on 4 vCPUs (Intel Xeon), summing to 3.6 min.", "r²SCAN single point, 4 runs (spin-polarised): from 9 s (8 atoms, 528 k-points) to 19 s (8 atoms, 1,248 k-points) on 16 vCPUs (Intel Xeon), summing to 53 s.", "r²SCAN relaxation, 6 runs (spin-polarised): from 10 s (4 atoms, 432 k-points, 8 steps) to 49 s (4 atoms, 2,662 k-points, 6 steps) on 16 vCPUs (Intel Xeon), summing to 2.8 min.", "r²SCAN single point with band energies (8 atoms, 1,248 k-points, bands at 244 k-points, spin-polarised): 34 s on 16 vCPUs (Intel Xeon).", "Together these used 83 vCPU-minutes."]}}